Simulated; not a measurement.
{"formula": "CaPmReN4", "space_group": "P2_1/m", "property": "refractive index and optical absorption", "method": {"name": "r²SCAN by independent particles, moved to HSE06's gap, without excitons, local fields, phonons or spin–orbit coupling", "program": "our DFT code", "known_error": "We have no test with 4f electrons held in the core, and in our tests on 54 other crystals with direct gaps over 1.2 eV, it missed the refractive index measured below the gap by 3% on average."}, "notes": ["If p, d or f levels of Re form a band edge, spin–orbit coupling mixes them, which can brighten a weak or forbidden transition, though not one that parity forbids, and can shrink the spread between polarisations. The 4f electrons of Pm are held in the core, so every transition from or to them is missing, and the real crystal can absorb light below these onsets.", "The onsets share the error of HSE06's gap. In our tests on six semiconductors with 4f electrons in the core, HSE06's gap was narrower than the measured one, mostly an edge of absorption, by 0.35 eV on average and by up to 0.6.", "Coordinates of k are in the reciprocal axes of the conventional cell.", "The remaining notes are on the crystal's structure and ground state.", "Pm is calculated as trivalent, with its 4f electrons held in the core, so their moment and levels are left out. Its PAW file is pslibrary's, regenerated with an added f projector that was set by agreement with VASP.", "The gap in r²SCAN is usually too narrow, but the 4f levels that are left out, above all Pr's and Tb's, can really lie inside a wide gap, and make the real one narrower still.", "The ground state's values with spin–orbit coupling are our DFT code's without it, plus the changes that VASP finds in r²SCAN, since our DFT code can't add it with our PAW files that hold 4f electrons in the core."], "structure": {"cell": {"a": 6.289, "b": 5.769, "c": 7.174, "beta": 91.83}, "sites": [["Ca", "2e", 0.1161, 0.25, 0.1495], ["Pm", "2e", 0.3178, 0.25, 0.5922], ["Re", "2e", 0.8168, 0.25, 0.6537], ["N", "2e", 0.0358, 0.25, 0.8277], ["N", "2e", 0.9274, 0.25, 0.4285], ["N", "4f", 0.3602, 0.5043, 0.324]], "relaxed_in": "r²SCAN", "starting_structure": "a calculated one from the Alexandria database"}, "values": {"refractive_index_at_long_wavelengths": 2.26, "electronic_permittivity": 5.12, "refractive_index_at_589_nm": 2.37, "refractive_index_at_589_nm_by_polarisation": {"at 13° from c": 2.33, "along b": 2.35, "at 11° from a": 2.44}, "birefringence_at_long_wavelengths": 0.088, "birefringence_at_589_nm": 0.104, "abbe_number": 15, "onset_of_direct_absorption_at_1_per_μm_eV": 3.53, "onset_above_band_gap_eV": 0.47, "onset_of_direct_absorption_at_10_per_μm_eV": 3.81, "direct_absorption_at_589_nm_per_μm": 0, "efficiency_of_an_ideal_solar_cell_0.5_μm_thick_by_direct_absorption_percent": 1.4}, "ground_state": {"method": "r²SCAN", "program": "our DFT code", "energy_above_hull_meV_per_atom": 0, "magnetic_order_without_4f_moments": "none"}, "notes_on_the_results": {"notes": ["Every transition is moved up by 0.70 eV, which makes the least direct gap 3.22 eV, as in HSE06. The band gap in HSE06 is 3.05 eV, and without phonons nothing is absorbed between the two.", "The transition across r²SCAN's least direct gap, at the zone-boundary point k = (0, 0, 0.5), is forbidden or nearly so: its Kane energy 2|p|²/m is under 0.01 eV. The first transition at that point whose mean Kane energy is 1 eV or more lies 0.98 eV higher.", "Direct absorption that is under 1 per μm, but can still matter in a thick piece, begins at the least direct gap of 3.22 eV.", "Some polarisation reaches 1 per μm at 3.38 eV, and at 3.71 eV all of them do, a spread of 0.34 eV. The first polarisation lies along b and the last at 35° from a, 90° apart.", "Up to 10 eV, the mean ε₂, smoothed by 0.1 eV, has peaks of 5.9 at 5.5 eV and 6.4 at 7.5 eV.", "Sunlight (AM1.5G) offers 1.6 mA/cm² above the band gap of 3.05 eV, of which a film 500 nm thick on a mirror, with no reflection at its front, absorbs 0.6 by direct transitions. With only the radiative loss of a perfect absorber with that gap, a film's efficiency would be 1.4%."]}, "run_times": {"this_property": ["Our DFT code, HSE06 single point with band energies (14 atoms, 36 k-points, bands at 8 k-points): 3.0 min on 16 vCPUs (Intel Xeon).", "Our DFT code, r²SCAN single point with independent-particle optics (14 atoms, 72 k-points, 36-point k-mesh for the optics, 138 bands, k·p interpolation between the k-points): 86 s on 4 vCPUs (Intel Xeon).", "Our DFT code, r²SCAN single point with independent-particle optics (14 atoms, 72 k-points, 1 k-point for the optics, 55 empty bands): 37 s on 4 vCPUs (Intel Xeon).", "Together these used 56 vCPU-minutes."]}}